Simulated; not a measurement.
{"material": "amorphous Er₀.₆Al₀.₄O₁.₀₉N₀.₂₇ on GaN", "family": "amorphous insulators on GaN and silicon carbide", "design": {"channel": "GaN", "host": "Er", "guest": "Al", "share": 0.4, "nitrogen": 0.2}, "what": "one cell of amorphous Er₀.₆Al₀.₄O₁.₀₉N₀.₂₇", "formula": "Al19Er28N13O51", "method": "Quenched from the melt with the learned potential PET-MAD, which also gave the vibrations, and relaxed with its cell in r²SCAN (our DFT code). The gap with vibrations is from one snapshot, so its difference from the gap at rest is noisy. A gap is at Γ. It passes over one filled level for every 20 anions, and up to as many empty ones that are spread over fewer than ten atoms. The optical permittivity is from r²SCAN in VASP.", "check_against_measurements": {"summary": "Barriers for holes were compared with 18 photoemission values from three groups, mostly of simple oxides on GaN. A change of insulator within one group's values was 0.63 eV off, against 1.03 eV for predicting no change, but among the metal oxides alone it was hardly better than predicting no change. Barriers for electrons failed the same check (1.6 eV off, no better than no change), and oxynitrides, the interface's own dipole and the other properties are unchecked.", "properties": {"barrier for holes": {"bar": "missed, with an error in a change of 0.63 eV, where 0.5 was allowed and predicting no change gives 1.03", "least_change_taken_as_resolved": "0.65 eV"}}, "failed": {"barrier for electrons": "an error in a change of 1.63 eV, against a bar of 0.50 and 1.60 for predicting no change"}}, "known_limit": "Against 12 measured cases on GaN and SiC, ten of this method's conduction edges were within about 0.8 eV, as often high as low. MgO's was about 3 eV too low, and that of an oxide of Al and Ti 1.5 eV too high. So a change in the barrier for electrons between insulators was no better than predicting none. Where our DFT code holds a lanthanide's 4f shell in the core, it uses pslibrary's PAW files with an added f projector. That projector was set by agreement with VASP, so a repeat in VASP isn't wholly independent.", "caveats": ["The learned potential treated Er as Y. DFT has Er with its 4f shell in the core, so the edges leave out any 4f levels.", "By our own rule, a cell is partly crystallised if its cations' strongest Bragg peak is over half a perfect crystal's. Glassy ones have 0.15 to 0.4 of it, and some lie between.", "The hybrid's gaps of these glasses can miss those of real films by about 2 eV either way. Silica's is 9.9 eV against a measured 8.9 (Afanas'ev and Stesmans, 2000), and MgO's barriers on GaN are 2.3 eV for holes and 0.1 for electrons, against a measured 1.2 and 2.8 (Supardan and colleagues, 2019)."], "quench_ps": 13.8, "partly_crystallised": false, "density_g_cm3": 6.846, "optical_permittivity_zz": 3.8, "gap_ev": {"r2scan": 2.828, "hse06": 3.627, "dielectric_dependent_pbe0": 4.451, "dielectric_dependent_pbe0_with_vibrations": 4.45}, "cations": {"Al": {"anions_around": 4.0, "median_bond_angstrom": 1.814}, "Er": {"anions_around": 6.071, "median_bond_angstrom": 2.271}}, "largest_force_left_ev_angstrom": 0.022, "structure_from_learned_potential": {"lattice_angstrom": [[11.581, 0.0, 0.0], [0.0, 11.581, 0.0], [0.0, 0.0, 11.581]], "sites_fractional": [["O", 0.436, 0.3906, 0.3354], ["O", 0.7874, 0.652, 0.4682], ["O", 0.0136, 0.8331, 0.9956], ["Al", 0.5625, 0.3329, 0.2688], ["O", 0.6616, 0.7706, 0.2553], ["Er", 0.4333, 0.0479, 0.2557], ["Er", 0.3666, 0.0582, 0.5616], ["O", 0.8755, 0.3098, 0.1716], ["Er", 0.364, 0.7651, 0.1379], ["Er", 0.7984, 0.3541, 0.6042], ["Er", 0.019, 0.5836, 0.6958], ["O", 0.8757, 0.4717, 0.7297], ["N", 0.3104, 0.6163, 0.4432], ["N", 0.9344, 0.8092, 0.2446], ["O", 0.525, 0.955, 0.6287], ["Er", 0.9466, 0.3262, 0.8432], ["Al", 0.6271, 0.1695, 0.4699], ["Er", 0.1254, 0.0033, 0.3417], ["O", 0.4812, 0.9259, 0.1219], ["Er", 0.479, 0.2134, 0.0127], ["O", 0.2685, 0.9862, 0.7121], ["Al", 0.813, 0.187, 0.0916], ["Al", 0.6975, 0.291, 0.8896], ["Al", 0.1336, 0.9289, 0.0304], ["O", 0.0427, 0.1656, 0.3925], ["N", 0.7676, 0.9609, 0.7776], ["O", 0.4836, 0.6292, 0.1339], ["O", 0.6555, 0.2921, 0.3827], ["Al", 0.6335, 0.9178, 0.5132], ["O", 0.0646, 0.5209, 0.8736], ["N", 0.4966, 0.0415, 0.9023], ["O", 0.2737, 0.2179, 0.6222], ["Al", 0.9318, 0.7301, 0.0992], ["O", 0.0592, 0.6215, 0.3682], ["N", 0.394, 0.3881, 0.0464], ["O", 0.8033, 0.1003, 0.2171], ["Er", 0.3676, 0.9048, 0.8541], ["N", 0.0088, 0.2388, 0.6668], ["Al", 0.4519, 0.5345, 0.0137], ["N", 0.4235, 0.7403, 0.7382], ["O", 0.8968, 0.3919, 0.4195], ["Al", 0.4355, 0.5125, 0.4286], ["N", 0.5787, 0.5789, 0.9195], ["O", 0.305, 0.6048, 0.9895], ["O", 0.251, 0.8373, 0.001], ["Er", 0.7646, 0.5668, 0.8604], ["Er", 0.3144, 0.5902, 0.6661], ["Al", 0.4579, 0.8128, 0.6057], ["Al", 0.3091, 0.768, 0.4024], ["O", 0.5601, 0.5781, 0.3722], ["O", 0.2092, 0.7994, 0.2826], ["O", 0.3153, 0.441, 0.7773], ["Er", 0.1207, 0.8665, 0.6574], ["O", 0.1639, 0.7049, 0.7476], ["Al", 0.5573, 0.7282, 0.3556], ["Er", 0.7404, 0.5042, 0.3642], ["O", 0.6787, 0.4886, 0.5672], ["O", 0.0727, 0.8882, 0.48], ["Er", 0.1154, 0.1744, 0.0643], ["Er", 0.6151, 0.0885, 0.7573], ["O", 0.5283, 0.1839, 0.5865], ["O", 0.9235, 0.1411, 0.996], ["Er", 0.017, 0.4575, 0.2375], ["O", 0.541, 0.8082, 0.9374], ["Er", 0.1504, 0.1353, 0.7664], ["Al", 0.5561, 0.7035, 0.8181], ["O", 0.4292, 0.8035, 0.3153], ["O", 0.8235, 0.6867, 0.0021], ["N", 0.7736, 0.2273, 0.7644], ["O", 0.3003, 0.161, 0.1404], ["O", 0.5494, 0.2799, 0.838], ["Er", 0.4331, 0.3286, 0.6869], ["O", 0.7215, 0.9196, 0.0509], ["Al", 0.7841, 0.4261, 0.1122], ["Er", 0.6441, 0.7069, 0.0731], ["O", 0.588, 0.03, 0.4074], ["O", 0.0169, 0.9922, 0.7522], ["Er", 0.7711, 0.9196, 0.2348], ["O", 0.1348, 0.3645, 0.1203], ["O", 0.0644, 0.647, 0.1286], ["O", 0.6801, 0.1979, 0.016], ["Er", 0.9104, 0.786, 0.4589], ["Er", 0.1437, 0.6808, 0.9406], ["O", 0.325, 0.8506, 0.5308], ["N", 0.574, 0.7668, 0.5078], ["Al", 0.0747, 0.7295, 0.2619], ["N", 0.7937, 0.3996, 0.9574], ["Er", 0.8772, 0.0836, 0.6537], ["O", 0.5149, 0.2053, 0.2057], ["O", 0.7737, 0.1701, 0.5156], ["O", 0.9376, 0.7585, 0.6595], ["O", 0.2994, 0.0587, 0.3872], ["O", 0.8494, 0.5396, 0.1955], ["Er", 0.8829, 0.9681, 0.9202], ["Al", 0.7903, 0.8303, 0.6871], ["Er", 0.1179, 0.2955, 0.5233], ["Al", 0.1736, 0.5424, 0.4343], ["O", 0.1021, 0.0028, 0.1566], ["Al", 0.6736, 0.6444, 0.5736], ["O", 0.1258, 0.2685, 0.8977], ["Er", 0.3032, 0.3361, 0.2115], ["O", 0.1369, 0.4984, 0.577], ["O", 0.1662, 0.0407, 0.9362], ["O", 0.4345, 0.4702, 0.5742], ["Er", 0.2287, 0.4215, 0.9411], ["Al", 0.5754, 0.9453, 0.9993], ["O", 0.6547, 0.4228, 0.1914], ["N", 0.7878, 0.9122, 0.537], ["Er", 0.8658, 0.2177, 0.352], ["N", 0.6934, 0.7046, 0.7233], ["O", 0.1682, 0.4101, 0.3573]]}, "structure_after_r2scan": {"lattice_angstrom": [[11.359, 0.062, 0.118], [0.062, 11.583, -0.07], [0.118, -0.07, 11.422]], "sites_fractional": [["O", 0.4322, 0.3896, 0.3379], ["O", 0.7921, 0.6501, 0.4657], ["O", 0.0116, 0.8337, 0.9916], ["Al", 0.5628, 0.3331, 0.2702], ["O", 0.6637, 0.7706, 0.2527], ["Er", 0.4337, 0.051, 0.2558], ["Er", 0.3684, 0.0591, 0.5609], ["O", 0.8774, 0.3066, 0.1704], ["Er", 0.3658, 0.7706, 0.1382], ["Er", 0.8033, 0.3526, 0.6023], ["Er", 0.0166, 0.5886, 0.6975], ["O", 0.8786, 0.4698, 0.7265], ["N", 0.3092, 0.6177, 0.4484], ["N", 0.9331, 0.8092, 0.2445], ["O", 0.5212, 0.9556, 0.6307], ["Er", 0.9496, 0.33, 0.838], ["Al", 0.629, 0.1697, 0.4689], ["Er", 0.1261, 0.004, 0.3407], ["O", 0.4824, 0.9269, 0.125], ["Er", 0.4784, 0.2131, 0.0144], ["O", 0.2688, 0.9891, 0.7102], ["Al", 0.814, 0.1841, 0.0915], ["Al", 0.6977, 0.2903, 0.8885], ["Al", 0.1319, 0.9295, 0.0293], ["O", 0.0475, 0.1677, 0.3897], ["N", 0.7646, 0.9655, 0.7773], ["O", 0.4832, 0.6319, 0.1361], ["O", 0.6578, 0.2928, 0.3832], ["Al", 0.6303, 0.9169, 0.5111], ["O", 0.0647, 0.5234, 0.8726], ["N", 0.4937, 0.0433, 0.903], ["O", 0.2744, 0.2181, 0.6233], ["Al", 0.9316, 0.7305, 0.0965], ["O", 0.0589, 0.6205, 0.3675], ["N", 0.3919, 0.3875, 0.0495], ["O", 0.8049, 0.0983, 0.218], ["Er", 0.3623, 0.9117, 0.856], ["N", 0.0092, 0.237, 0.6636], ["Al", 0.4506, 0.5339, 0.0167], ["N", 0.4179, 0.7407, 0.7418], ["O", 0.9013, 0.3901, 0.4149], ["Al", 0.4353, 0.512, 0.4315], ["N", 0.5783, 0.5787, 0.9189], ["O", 0.3031, 0.6029, 0.9916], ["O", 0.2518, 0.8361, 0.0014], ["Er", 0.7634, 0.5648, 0.8603], ["Er", 0.3125, 0.5884, 0.6711], ["Al", 0.4531, 0.8129, 0.6081], ["Al", 0.3062, 0.7681, 0.4038], ["O", 0.562, 0.5762, 0.3732], ["O", 0.2089, 0.7991, 0.2808], ["O", 0.3132, 0.4422, 0.7819], ["Er", 0.1228, 0.8671, 0.655], ["O", 0.1614, 0.7063, 0.7461], ["Al", 0.5577, 0.7259, 0.3541], ["Er", 0.7418, 0.5019, 0.3652], ["O", 0.6829, 0.4873, 0.5673], ["O", 0.0717, 0.8928, 0.4797], ["Er", 0.1166, 0.1743, 0.0629], ["Er", 0.6123, 0.0903, 0.7566], ["O", 0.528, 0.1829, 0.5886], ["O", 0.9269, 0.1369, 0.9931], ["Er", 0.0155, 0.4535, 0.2447], ["O", 0.5374, 0.8089, 0.9395], ["Er", 0.1491, 0.1346, 0.765], ["Al", 0.5533, 0.7032, 0.8189], ["O", 0.4288, 0.8033, 0.3159], ["O", 0.8226, 0.6809, 0.0021], ["N", 0.7746, 0.228, 0.7595], ["O", 0.3015, 0.159, 0.1396], ["O", 0.5467, 0.2781, 0.839], ["Er", 0.4308, 0.3286, 0.6895], ["O", 0.7241, 0.917, 0.0497], ["Al", 0.7868, 0.4256, 0.1119], ["Er", 0.6425, 0.7109, 0.0711], ["O", 0.5843, 0.0312, 0.4058], ["O", 0.0167, 0.994, 0.7531], ["Er", 0.7709, 0.9194, 0.2341], ["O", 0.134, 0.3604, 0.123], ["O", 0.0657, 0.6474, 0.1235], ["O", 0.6804, 0.1964, 0.0148], ["Er", 0.9108, 0.787, 0.4574], ["Er", 0.1467, 0.6815, 0.9387], ["O", 0.3193, 0.8526, 0.5331], ["N", 0.5733, 0.7656, 0.5086], ["Al", 0.0747, 0.7267, 0.2593], ["N", 0.7942, 0.3994, 0.955], ["Er", 0.8767, 0.0852, 0.653], ["O", 0.5148, 0.2058, 0.2066], ["O", 0.7782, 0.1688, 0.5118], ["O", 0.9403, 0.7627, 0.6563], ["O", 0.2983, 0.0588, 0.3885], ["O", 0.8518, 0.536, 0.1993], ["Er", 0.8844, 0.969, 0.9163], ["Al", 0.7889, 0.833, 0.6863], ["Er", 0.1221, 0.2938, 0.5227], ["Al", 0.1723, 0.5417, 0.4372], ["O", 0.0994, 0.0067, 0.1562], ["Al", 0.6757, 0.6437, 0.574], ["O", 0.1278, 0.2687, 0.8971], ["Er", 0.3018, 0.3323, 0.2135], ["O", 0.1338, 0.4966, 0.5807], ["O", 0.1738, 0.0387, 0.9339], ["O", 0.4346, 0.4687, 0.5778], ["Er", 0.2246, 0.4231, 0.9473], ["Al", 0.5759, 0.9464, 0.9975], ["O", 0.6546, 0.4228, 0.192], ["N", 0.7866, 0.9131, 0.5346], ["Er", 0.8698, 0.2167, 0.3497], ["N", 0.6957, 0.7052, 0.725], ["O", 0.1706, 0.4093, 0.359]]}, "run_times": ["r²SCAN and HSE06 on the channel's crystal in our DFT code (4 atoms): 11 s on 16 vCPUs (Intel Xeon).", "melt, quench and vibrations of the glass with PET-MAD, 6 runs (111 atoms): 1,157 to 2,436 s each on 4 vCPUs (AMD EPYC, Intel Xeon).", "r²SCAN relaxation of the glass in our DFT code, 6 runs (111 atoms): 177 to 427 s each on 16 vCPUs (AMD EPYC, Intel Xeon).", "levels of the glass in our DFT code, once with HSE06 and twice with dielectric-dependent PBE0, 6 runs (111 atoms): 336 to 546 s each on 16 vCPUs (Intel Xeon).", "melt and quench of the insulator on the channel with PET-MAD, 10 runs (294 atoms): 498 to 1,694 s each on 16 vCPUs (AMD EPYC, Intel Xeon).", "r²SCAN relaxation of the stack in our DFT code, 10 runs (384 atoms): 398 to 1,455 s each on 16 vCPUs (Intel Xeon)."]}